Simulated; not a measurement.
{"material": "amorphous SiO₂/largely crystalline HfO₂ with an oxide layer of 75% Sn and 25% Nd", "family": "dipole layers between amorphous silica and largely crystalline hafnia", "design": {"dopant": "Sn", "codopant": "Nd", "share": 25}, "added_cations_1e14_per_cm2": {"Nd": 1.81, "Sn": 5.44}, "method": "Learned potentials made this structure. NEP89 quenched the two films, and PET-MAD relaxed them, and then, with every mass set to 25 u, melted the middle of the stack at 5000 K, held it at 3200 K for 4.5 ps, cooled it to 1400 K in 9 ps and then to 100 K, and relaxed it. r²SCAN in our DFT code at 500 eV (PAW, Γ point, dipole correction) then relaxed it for up to 12 steps, towards 0.12 eV/Å. Atoms tagged 0 stayed where the potentials put them, and those tagged 2 moved as one body. The undoped stacks' and crystalline oxides' values were calculated beforehand in our DFT code, with the same PAW files. A threshold shift is the vacuum step of a blank, which is the same stack with a layer of HfO₂, less this stack's. The learned potential is poor for open 4f shells, so it melted La in place of Nd, and only the DFT relaxation tells the two apart. There Nd is trivalent, with its 4f electrons held in the core, so their levels are left out of the gap.", "check_against_measurements": "This method missed its check: for six elements, differences between mean shifts were 0.32 V off, where 0.25 was allowed and predicting no change gives 0.44. That supports a large change's direction, and not its size. The other quantities are unchecked. No measured shift was compared for Nd. No measured shift was compared for Sn.", "limits": "There is no silicon channel, gate metal or fixed charge, and the layer was put at the interface by hand. The potentials have no explicit long-range electrostatics. PET-MAD's energies favour large dipoles more than r²SCAN's do, so it probably exaggerates differences between layers. The slab's free faces can set its gap. The melt's height is fixed by an assumed volume for each oxide, which the added thickness mostly repeats.", "note": "This is one small glass. Its step scatters from glass to glass by 0.6 to 1.2 V, depending on the layer, so only the mean of many is a prediction. A state's shares are as our DFT code divides it among the atoms, and another division would give other shares.", "caution": "Some of these results are doubtful; see the notes after them.", "zero_of_the_shifts": "The blank only adds HfO₂ to HfO₂, which should shift nothing, yet its vacuum step lies 0.26 ± 0.05 V from that of the stack with no layer, for an unknown cause. So the zero of these shifts is unsure by about that much, and those from the blank were mostly more negative than the measured ones. This layer's mean shift is negative from the blank and positive from the stack with no layer, so the calculation doesn't show which way it moves a threshold.", "threshold_shift_of_all_cells_V": {"mean": -0.174, "standard_error": 0.07, "cells": 122, "mean_from_the_stack_with_no_layer": 0.072}, "r2SCAN": {"vacuum_step_hafnia_less_silica_eV": -1.668, "slab_gap_eV": 3.182, "highest_filled_state_shares": {"O": 0.96, "Si": 0.0, "Hf": 0.02, "Sn": 0.02, "Nd": 0.0}, "lowest_empty_state_shares": {"O": 0.6, "Si": 0.02, "Hf": 0.05, "Sn": 0.32, "Nd": 0.01}, "threshold_shift_V": 0.24, "largest_force_left_eV_per_angstrom": 0.265, "dopants": {"Nd": {"effective_coordination_number": 5.4, "oxygen_bond_angstrom": 2.371, "share_of_its_oxygens_on_Si": 0.4, "share_of_its_oxygens_on_Hf": 0.5}, "Sn": {"effective_coordination_number": 4.84, "oxygen_bond_angstrom": 2.027, "share_of_its_oxygens_on_Si": 0.32, "share_of_its_oxygens_on_Hf": 0.5}}, "Si_O_Si_bridges": 44, "oxygens_on_one_Si": 8, "O_O_bonds": 0}, "structure_from_the_learned_potentials": {"cell_angstrom": [10.5, 10.5, 29.0], "elements": "O Si Si Si O O O Si O O O Si Si O Si O Si Si Si O Si O O Si O O O Si Si O O O O O Si O O Si O O Si O O O O Si O O Si O O O O Si O Si O O O Si Si O O Si O O O O O O O O O O O O O O O Hf O O O Hf O O O Hf O O Hf O Hf O O O O Hf O O O Hf O O Hf O O Hf Hf Hf O O O Hf O Hf O O O O O Hf Hf Hf Hf O O O Hf Hf O O Hf O O O Hf Hf Hf O Hf O O O Sn O Sn O Sn Sn O Nd O Sn O O O O Sn O O O O O Nd O O", "tags": "00111100000110111001000110100110001110100111110011010100111110001101111012212111111212121221211121122221122121122121221212122111122212221121222111111111111111111111111", "positions_angstrom": [[3.377, 3.662, 5.748], [4.443, 4.417, 6.732], [6.901, 6.294, 8.951], [4.047, 2.176, 11.263], [7.797, 5.239, 14.067], [9.88, 5.76, 10.866], [4.053, 10.207, 8.197], [3.452, 9.07, 7.194], [10.32, 10.194, 5.562], [0.429, 7.787, 6.845], [9.6, 4.135, 7.06], [3.777, 9.231, 11.924], [4.917, 0.133, 9.434], [0.727, 4.237, 5.104], [6.658, 1.507, 12.589], [4.296, 1.553, 9.816], [0.155, 7.161, 10.989], [1.226, 7.245, 8.193], [0.24, 4.218, 8.178], [3.25, 5.356, 12.995], [5.361, 7.169, 6.676], [0.87, 9.965, 8.017], [9.397, 2.346, 5.071], [7.954, 7.981, 11.421], [0.834, 1.0, 9.996], [4.699, 8.564, 6.29], [7.432, 1.463, 11.149], [9.644, 3.925, 5.473], [10.428, 0.563, 8.692], [7.333, 8.481, 15.522], [9.031, 0.108, 9.333], [4.219, 6.012, 6.609], [7.773, 5.666, 7.704], [6.551, 6.678, 5.684], [1.419, 0.697, 11.498], [5.034, 1.573, 12.4], [10.153, 3.632, 9.59], [0.819, 9.331, 6.516], [4.134, 7.166, 18.034], [2.749, 7.837, 8.032], [1.814, 3.294, 5.951], [7.71, 7.021, 10.128], [2.291, 9.787, 11.607], [1.492, 6.916, 11.85], [2.593, 1.812, 11.836], [3.02, 6.357, 11.74], [6.019, 4.172, 6.339], [0.948, 5.666, 8.29], [7.651, 0.232, 10.11], [6.464, 0.272, 9.013], [9.992, 1.498, 7.438], [9.556, 8.091, 11.725], [1.41, 1.772, 5.541], [4.423, 4.676, 9.718], [2.364, 9.515, 6.066], [7.235, 5.285, 6.194], [3.953, 7.641, 11.96], [4.361, 3.711, 11.009], [0.573, 7.805, 9.571], [10.181, 4.21, 11.137], [8.235, 3.755, 13.676], [4.112, 3.984, 8.257], [5.928, 7.349, 8.204], [10.37, 1.303, 5.857], [5.958, 5.182, 9.642], [1.162, 3.988, 11.697], [1.483, 3.366, 7.549], [7.459, 9.442, 11.022], [4.766, 9.677, 10.72], [9.2, 3.694, 12.341], [3.362, 5.817, 10.223], [8.346, 4.826, 5.078], [3.45, 1.658, 18.142], [3.454, 5.339, 22.112], [10.453, 0.088, 22.108], [8.735, 1.47, 20.309], [6.953, 7.866, 21.921], [4.54, 9.718, 16.636], [1.641, 4.046, 20.076], [3.65, 8.043, 19.835], [8.606, 6.529, 16.587], [1.702, 1.476, 20.202], [8.657, 4.01, 19.974], [10.454, 3.865, 23.497], [5.133, 6.616, 20.304], [8.702, 2.571, 23.869], [6.932, 6.278, 18.538], [1.703, 1.201, 22.391], [5.485, 9.134, 19.604], [5.203, 7.823, 23.877], [3.454, 3.863, 23.494], [0.044, 1.715, 18.118], [5.205, 1.2, 22.391], [2.453, 8.287, 14.759], [3.046, 9.714, 19.062], [10.256, 8.748, 15.518], [3.452, 2.612, 21.908], [8.796, 8.943, 16.82], [5.379, 3.805, 19.621], [1.707, 5.011, 23.928], [3.453, 0.085, 22.105], [8.704, 6.457, 22.408], [1.703, 2.571, 23.862], [0.021, 4.27, 18.117], [1.552, 5.457, 18.527], [8.704, 10.268, 23.925], [10.454, 5.341, 22.116], [6.938, 7.754, 19.851], [10.453, 9.12, 23.504], [1.56, 0.49, 18.215], [7.666, 3.564, 17.742], [5.204, 2.57, 23.863], [10.446, 2.616, 21.91], [8.775, 5.321, 18.376], [5.204, 5.01, 23.927], [10.279, 8.074, 19.742], [10.445, 7.868, 21.922], [8.701, 7.824, 23.883], [6.694, 1.189, 18.211], [6.952, 2.614, 21.909], [0.397, 5.55, 14.332], [8.703, 1.204, 22.394], [7.112, 2.583, 19.716], [5.206, 6.452, 22.405], [6.955, 3.863, 23.496], [5.652, 1.871, 15.726], [3.304, 4.463, 18.28], [1.778, 7.011, 20.055], [4.915, 0.249, 18.47], [3.454, 9.119, 23.5], [6.956, 5.339, 22.113], [1.705, 10.266, 23.922], [10.403, 2.806, 19.756], [5.202, 10.266, 23.923], [1.701, 7.824, 23.875], [8.705, 5.012, 23.929], [5.145, 5.323, 18.296], [3.41, 2.907, 19.768], [6.954, 9.118, 23.503], [5.1, 1.378, 20.263], [1.704, 6.454, 22.405], [6.954, 0.086, 22.108], [3.451, 7.864, 21.92], [8.736, 6.728, 20.325], [0.887, 7.184, 15.258], [6.918, 2.938, 13.242], [6.214, 8.984, 13.913], [2.063, 6.505, 16.724], [6.957, 6.324, 15.465], [7.453, 2.043, 16.437], [0.332, 9.403, 18.428], [3.74, 1.097, 15.064], [5.232, 7.369, 14.844], [3.768, 7.886, 16.174], [5.637, 5.206, 16.418], [1.805, 0.411, 16.233], [4.401, 9.725, 13.371], [8.368, 8.773, 18.837], [1.704, 4.28, 13.558], [8.602, 0.36, 16.322], [7.057, 0.27, 13.565], [1.911, 2.691, 14.623], [8.8, 2.851, 14.958], [0.337, 0.724, 12.66], [0.033, 0.984, 14.881], [7.105, 7.648, 12.756], [10.358, 6.721, 18.359]]}, "structure_after_r2SCAN": {"cell_angstrom": [10.5, 10.5, 29.0], "elements": "O Si Si Si O O O Si O O O Si Si O Si O Si Si Si O Si O O Si O O O Si Si O O O O O Si O O Si O O Si O O O O Si O O Si O O O O Si O Si O O O Si Si O O Si O O O O O O O O O O O O O O O Hf O O O Hf O O O Hf O O Hf O Hf O O O O Hf O O O Hf O O Hf O O Hf Hf Hf O O O Hf O Hf O O O O O Hf Hf Hf Hf O O O Hf Hf O O Hf O O O Hf Hf Hf O Hf O O O Sn O Sn O Sn Sn O Nd O Sn O O O O Sn O O O O O Nd O O", "tags": "00111100000110111001000110100110001110100111110011010100111110001101111012212111111212121221211121122221122121122121221212122111122212221121222111111111111111111111111", "positions_angstrom": [[3.377, 3.662, 5.748], [4.443, 4.417, 6.732], [6.919, 6.305, 8.966], [4.17, 2.188, 11.13], [8.141, 5.256, 13.604], [9.984, 5.693, 10.861], [4.053, 10.207, 8.197], [3.452, 9.07, 7.194], [10.32, 10.194, 5.562], [0.429, 7.787, 6.845], [9.6, 4.135, 7.06], [3.814, 9.279, 11.816], [5.032, 0.147, 9.341], [0.727, 4.237, 5.104], [6.732, 1.529, 12.524], [4.62, 1.65, 9.701], [0.214, 7.119, 10.979], [1.226, 7.245, 8.193], [0.24, 4.218, 8.178], [3.441, 5.433, 12.886], [5.361, 7.169, 6.676], [0.87, 9.965, 8.017], [9.397, 2.346, 5.071], [8.014, 7.94, 11.51], [0.887, 1.063, 9.915], [4.699, 8.564, 6.29], [7.434, 1.41, 11.071], [9.644, 3.925, 5.473], [10.428, 0.563, 8.692], [7.453, 8.511, 15.527], [9.097, 0.051, 9.392], [4.219, 6.012, 6.609], [7.773, 5.666, 7.704], [6.551, 6.678, 5.684], [1.504, 0.657, 11.362], [5.114, 1.721, 12.376], [10.171, 3.571, 9.535], [0.819, 9.331, 6.516], [4.418, 7.143, 17.519], [2.749, 7.837, 8.032], [1.814, 3.294, 5.951], [7.702, 6.986, 10.207], [2.311, 9.716, 11.397], [1.591, 6.916, 11.782], [2.747, 1.694, 11.655], [3.137, 6.436, 11.648], [6.019, 4.172, 6.339], [0.948, 5.666, 8.29], [7.683, 0.128, 10.097], [6.579, 0.112, 8.916], [9.992, 1.498, 7.438], [9.622, 8.01, 11.765], [1.41, 1.772, 5.541], [4.447, 4.706, 9.681], [2.364, 9.515, 6.066], [7.235, 5.285, 6.194], [4.088, 7.707, 11.808], [4.319, 3.75, 10.967], [0.546, 7.8, 9.557], [10.341, 4.14, 11.045], [8.484, 3.718, 13.453], [4.112, 3.984, 8.257], [5.928, 7.349, 8.204], [10.37, 1.303, 5.857], [5.995, 5.161, 9.628], [1.349, 3.936, 11.535], [1.483, 3.366, 7.549], [7.504, 9.385, 11.068], [4.842, 9.814, 10.692], [9.37, 3.442, 12.127], [3.422, 5.885, 10.129], [8.346, 4.826, 5.078], [3.871, 1.734, 17.598], [3.948, 5.411, 21.591], [10.947, 0.16, 21.588], [9.263, 1.558, 19.814], [7.447, 7.938, 21.401], [4.862, 9.644, 15.917], [2.137, 4.065, 19.585], [4.157, 8.123, 19.283], [9.204, 6.619, 15.936], [2.17, 1.506, 19.695], [9.159, 4.09, 19.487], [10.948, 3.937, 22.976], [5.645, 6.704, 19.764], [9.196, 2.643, 23.348], [7.43, 6.448, 17.91], [2.197, 1.274, 21.87], [6.003, 9.176, 18.884], [5.696, 7.896, 23.356], [3.948, 3.936, 22.973], [0.523, 1.74, 17.556], [5.699, 1.273, 21.87], [2.416, 8.086, 14.315], [3.61, 9.79, 18.476], [10.523, 8.912, 15.143], [3.946, 2.684, 21.387], [9.104, 9.055, 16.463], [5.863, 3.901, 19.125], [2.201, 5.083, 23.407], [3.947, 0.158, 21.585], [9.197, 6.529, 21.888], [2.197, 2.643, 23.341], [0.478, 4.318, 17.645], [2.038, 5.479, 18.077], [9.198, 10.34, 23.404], [10.948, 5.413, 21.595], [7.419, 7.842, 19.335], [10.946, 9.193, 22.983], [2.051, 0.508, 17.771], [8.054, 3.642, 17.334], [5.697, 2.642, 23.342], [10.94, 2.688, 21.389], [9.242, 5.387, 17.911], [5.698, 5.082, 23.406], [10.772, 8.095, 19.269], [10.938, 7.94, 21.402], [9.195, 7.897, 23.363], [7.341, 1.161, 17.922], [7.446, 2.686, 21.388], [0.481, 5.414, 14.059], [9.197, 1.276, 21.873], [7.604, 2.669, 19.264], [5.7, 6.525, 21.884], [7.449, 3.935, 22.976], [5.931, 1.594, 15.914], [3.802, 4.501, 17.77], [2.272, 7.053, 19.566], [5.435, 0.398, 17.814], [3.948, 9.191, 22.98], [7.449, 5.411, 21.593], [2.199, 10.338, 23.401], [10.888, 2.836, 19.223], [5.696, 10.338, 23.402], [2.195, 7.897, 23.355], [9.199, 5.084, 23.408], [5.635, 5.398, 17.766], [3.921, 2.96, 19.238], [7.448, 9.191, 22.982], [5.532, 1.442, 19.69], [2.198, 6.526, 21.884], [7.448, 0.158, 21.588], [3.945, 7.936, 21.399], [9.203, 6.738, 19.797], [0.801, 7.084, 15.019], [7.091, 2.916, 13.238], [6.129, 9.131, 14.089], [2.322, 6.354, 16.202], [7.35, 6.465, 14.922], [7.822, 2.078, 16.115], [0.88, 9.426, 18.005], [4.017, 1.272, 14.731], [5.375, 7.299, 14.554], [3.802, 7.811, 15.667], [6.214, 5.17, 15.925], [2.267, 0.331, 15.792], [4.364, 9.823, 13.257], [8.923, 8.894, 18.491], [1.929, 4.304, 13.37], [8.921, 0.418, 15.886], [7.013, 0.317, 13.543], [2.199, 2.718, 14.416], [9.125, 2.897, 14.737], [0.469, 0.735, 12.553], [0.386, 1.032, 14.736], [7.282, 7.742, 12.954], [10.819, 6.77, 17.852]]}, "notes_on_the_results": {"known_limit": "Where our DFT code holds a lanthanide's 4f shell in the core, it uses pslibrary's PAW files with an added f projector. That projector was set by agreement with VASP, so a repeat in VASP isn't wholly independent. "}, "run_times": ["melt and quench of 2 cells with the learned potential PET-MAD, 64 runs (167 atoms): 2,183 to 5,127 s each on 4 vCPUs (AMD EPYC, Intel Xeon).", "r²SCAN relaxation in our DFT code, 128 runs (167 atoms): 126 to 1,354 s each on 16 vCPUs (AMD EPYC, Intel Xeon).", "HSE06 single point in our DFT code, 3 runs (167 atoms): 932 to 1,155 s each on 16 vCPUs (Intel Xeon)."]}